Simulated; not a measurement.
{"formula": "NaOsH2Cl8", "space_group": "C2/m", "property": "magnetic ground state among collinear orders", "method": {"name": "r²SCAN+rVV10", "program": "dft", "known_error": "On insulators without a U in our tests, it told rightly whether a magnet has a net moment or is an antiferromagnet in 124 of 135, missed measured ordered moments by 0.4 μB on average, and gave an order to 9 of 22 that really have none. Its competing phases and elements may have used any of our builds. Put on one zero, their energies agreed within 0.13 meV per atom in nine of ten, but about one magnetic run in fifty ended in another state."}, "notes": ["The moments are spins alone, and a site's is that within a sphere whose radius is about 0.4 of its atom's shortest bond. That holds only a third to three quarters of a 4d or 5d ion's spin.", "A label such as Cl1 counts that element's sites, in the structure's order.", "The values with spin–orbit coupling rest on a further run, with no atom moved and the spins started along c. All the others leave it out.", "Without a U, the gap in r²SCAN+rVV10 of a compound with moments on an open d shell can be several times too narrow.", "With spin–orbit coupling a gap in r²SCAN+rVV10 is usually too narrow, so it needn't be nearer the real one than the gap without.", "The magnetic orders were compared without spin–orbit coupling, which is strong on Os, and can change which is lowest."], "caution": "Some of these results are doubtful; see the notes after them.", "values": {"magnetic_order": "antiferromagnetic", "kind_of_order_is_decided_in_this_method": true, "net_moment_μB_per_formula_unit": 0.0, "site_moments_μB": {"Os": [1.61, -1.61], "Cl1": [0.1, -0.1], "Cl3": [0.09, -0.09]}, "with_spin_orbit": {"sizes_of_spin_moments_μB": {"Os": 1.55}}, "without_it_on_the_same_k_points": {"sizes_of_spin_moments_μB": {"Os": 1.61}}, "list_of_orders": [{"order": "the ground state's order (spins opposed in all of the Os–Os pairs at 6.10 Å and all at 7.64 Å)", "energy_meV_per_magnetic_atom": -22}, {"order": "spins opposed in all of the Os–Os pairs at 6.10 Å and none at 7.64 Å", "energy_meV_per_magnetic_atom": -21}, {"order": "spins opposed in half of the Os–Os pairs at 6.10 Å and all at 7.64 Å", "energy_meV_per_magnetic_atom": -13.5}, {"order": "spins opposed in half of the Os–Os pairs at 6.10 Å and none at 7.64 Å", "energy_meV_per_magnetic_atom": -12.8}, {"order": "parallel spins", "energy_meV_per_magnetic_atom": 0}]}, "structure": {"cell": {"a": 9.723, "b": 7.315, "c": 7.646, "beta": 92.44}, "sites": [["Na", "2a", 0, 0, 0], ["Os", "2c", 0, 0, 0.5], ["H", "4i", 0.2812, 0, 0.8087], ["Cl", "4i", 0.2366, 0, 0.5076], ["Cl", "4i", 0.2898, 0, 0.9791], ["Cl", "8j", -0.0033, 0.2258, 0.288]], "relaxed_in": "r²SCAN+rVV10", "starting_structure": "a calculated one from the Alexandria database"}, "ground_state": {"method": "r²SCAN+rVV10", "program": "dft", "energy_above_hull_meV_per_atom": 4}, "notes_on_the_results": {"notes": ["By their coarse meshes of k-points, the list's energies can be several meV off.", "Spins are opposed in all of the Os–Os pairs at 6.08 Å and in none at 7.32 Å. With its spins parallel, the net moment is 3.00 μB per formula unit, which counts the spin outside the spheres too.", "This is the lowest state found from 11 collinear starts. The list's distances and energies, per Os, are from rougher runs with fewer k-points, on the structure relaxed from parallel spins. With the two compared states relaxed and with the full k-points, this state lies 23 meV per Os below parallel spins. The list leaves out further states, from −0.9 up."]}}